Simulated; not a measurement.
{"material": "amorphous ZrO₂", "defect": "Sb in place of Zr", "method": "These results are calculated by density functional theory, in the hybrid HSE06 unless a key names another functional. The film is modelled by 6 periodic cells, with no surface, which were chosen from 12 for a low energy and a wide gap. First the learned potential PET-MAD-S 1.6 quenched them from the melt at about 70 K/ps, with springs to keep hot anions from pairing. r²SCAN then aged each by keeping whichever of over 100 local disturbances lowered it, and r²SCAN+rVV10 relaxed it to zero stress. Plain r²SCAN then relaxed its atoms once more. Each site is a random Zr atom of a cell. The film only relaxes about the defect, and isn't melted or annealed with it, so an impurity that was there during growth may be bonded otherwise. Our plane-wave PAW DFT code relaxed each charge at fixed volume and spin, first in r²SCAN (500 eV) from distorted starts and from the neighbouring charges' structures, and then in HSE06 (450 eV) from the best of those, at Γ. Spin–orbit coupling and zero-point motion are left out. Charged cells have Kumagai and Oba's correction, and vertical levels that of Gake et al., both in our own code, with the film's dielectric constants from perturbation theory in r²SCAN, at Γ in one to three of its cells.", "known_error": "In our tests, mostly on vacancies, H and main-group guests in oxides and nitrides, a site's thermodynamic level in HSE06 moved by 0.05 eV in VASP at the same structures (root mean square), by 0.2 in a cell four times as large, and by 0.2 with 60% more starts, which moved a mean of six sites by 0.1. Most hardly moved, and a few by 1 eV or more. Those starts moved HSE06's vertical levels by 0.4 eV, and formation energies in both HSE06 and r²SCAN by 0.2, apart from two sites in Si₃N₄. Where we compared them, HSE06's gaps of such cells lay from about 1.5 eV under measured ones (SiO₂ and AlN) to about 1 over (Nb₂O₅), so whether a level near an edge is in a real film's gap isn't settled.", "check_against_measurements": "In HSE06, eleven vertical levels in amorphous oxides were 0.9 eV from measured absorption, photoemission and detrapping energies (root mean square), which misses our bar of 0.6, though an absorption also has the attraction that these leave out. The error in a change was 1.2 eV, against 2.1 for predicting none. HSE06's thermodynamic levels in two silicate glasses failed against redox potentials in melts: under 80% of pairs were in order, and changes were worse than predicting none. A melt compensates each charge and these cells don't, and the errors follow the defect's charge, by about 1 eV for each unit.", "definitions": "A level is the Fermi level at which two relaxed charges are equal in energy, whatever barrier lies between them. A vertical level keeps the atoms of its first charge, and has no attraction between electron and hole. Each method's edges are its own highest filled and lowest empty levels of the same cell with nothing added. They can be tail states, and they and the film's own traps can lie on the miscoordinated atoms that a fast quench leaves. U is the level at which a charge gains an electron less that at which it loses one. It is given only at sites where every carrier is on or beside the defect, and the spin on the Sb changes in both steps with no bond between anions made or broken, so its mean needn't be the difference of the mean levels. A carrier counts as spread if under about half of it lies in a sphere of 15 atoms' volume. So small a cell can't hold a shallow, hydrogen-like state. A state with no unpaired electron is spin-restricted. Each method has its own state of each charge, which is the lowest that it found, except that one with a spread carrier has to be 0.7 eV lower to count, and one with a carrier trapped elsewhere 0.5 eV. Charges that weren't tried can be lower, as the film itself can trap further carriers. A bond is any contact within 0.45 Å of the covalent radii's sum that no third atom bridges at over 80°. Formation energies have the Fermi level at the method's own valence edge, and exchange atoms with rhombohedral Sb and ω-Zr. They leave out what the glass itself gained, where undoing the defect shows a gain. If the Sb held all the change, its formal valence would be the charge plus 4. An atom's spin or share is that in its Voronoi cell.", "charges_tried": ["+1", "0", "−1"], "site": "6 of 6", "place_angstrom": [8.59, 9.63, 7.56], "bonds_of_the_Zr_that_was_there_in_r2scan": "O at 2.02, O at 2.03, O at 2.10, O at 2.15, O at 2.20, O at 2.27, O at 2.29 Å", "the_host_cells_atoms_by_number_of_bonds_in_r2scan": {"O": {"2": 3, "3": 46, "4": 23}, "Zr": {"5": 1, "6": 15, "7": 19, "8": 1}}, "structure_before_relaxing_made_from_the_r2scan_host": {"lattice_angstrom": [[10.994, 0.081, 0.074], [0.081, 10.905, 0.126], [0.074, 0.126, 11.398]], "positions_angstrom": {"O1": [4.86, 6.27, 2.72], "O2": [1.33, 9.78, 9.16], "O3": [1.56, 4.63, 2.19], "O4": [8.63, 9.08, 5.44], "O5": [1.15, 8.59, 0.86], "O6": [3.17, 3.55, 7.18], "O7": [1.29, 1.63, 1.76], "O8": [3.25, 0.79, 4.55], "O9": [8.78, 1.88, 11.35], "O10": [1.94, 6.89, 8.3], "O11": [4.23, 0.2, 7.14], "O12": [4.74, 4.0, 4.58], "O13": [1.36, 8.25, 5.72], "O14": [10.68, 7.02, 3.38], "O15": [9.12, 9.49, 0.29], "O16": [6.85, 5.17, 5.95], "O17": [9.93, 2.84, 2.06], "O18": [4.96, 5.86, 8.53], "O19": [7.55, 9.6, 9.31], "O20": [2.74, 5.62, 5.71], "O21": [7.05, 10.8, 6.62], "O22": [7.15, 7.21, 10.56], "O23": [6.08, 8.7, 4.34], "O24": [2.41, 1.27, 8.63], "O25": [8.53, 10.79, 3.04], "O26": [8.61, 3.41, 7.22], "O27": [5.68, 0.13, 3.44], "O28": [7.58, 5.42, 1.07], "O29": [0.25, 1.06, 4.26], "O30": [7.29, 3.99, 10.38], "O31": [9.87, 10.48, 9.27], "O32": [3.7, 9.11, 5.3], "O33": [3.99, 8.4, 8.26], "O34": [10.1, 6.32, 1.08], "O35": [4.88, 6.81, 5.82], "O36": [9.74, 4.17, 11.08], "O37": [2.22, 6.03, 0.09], "O38": [5.79, 3.35, 7.77], "O39": [5.4, 1.76, 5.48], "O40": [8.26, 4.4, 3.23], "O41": [3.13, 10.69, 11.05], "O42": [10.56, 3.95, 4.82], "O43": [4.65, 7.76, 10.76], "O44": [3.84, 3.52, 2.21], "O45": [0.65, 4.57, 8.17], "O46": [1.56, 3.14, 10.99], "O47": [7.77, 1.54, 8.84], "O48": [0.28, 0.12, 0.01], "O49": [0.97, 2.34, 6.91], "O50": [8.19, 2.13, 5.07], "O51": [9.76, 0.25, 6.69], "O52": [10.43, 7.45, 10.1], "O53": [6.68, 10.76, 0.66], "O54": [9.17, 5.47, 8.89], "O55": [4.88, 5.27, 11.4], "O56": [10.93, 6.08, 6.26], "O57": [7.51, 7.74, 2.2], "O58": [3.2, 4.48, 9.71], "O59": [2.13, 3.36, 4.54], "O60": [9.99, 8.19, 7.39], "O61": [2.49, 6.91, 3.2], "O62": [8.65, 6.5, 4.8], "O63": [4.62, 2.54, 10.69], "O64": [10.85, 9.64, 4.29], "O65": [10.77, 2.22, 9.39], "O66": [2.59, 9.57, 2.97], "O67": [6.43, 2.47, 2.07], "O68": [5.2, 10.3, 9.78], "O69": [3.85, 0.82, 1.68], "O70": [1.78, 10.8, 6.7], "O71": [5.13, 8.7, 1.71], "O72": [6.96, 8.06, 7.41], "Zr73": [1.81, 3.17, 8.94], "Zr74": [4.86, 4.76, 6.45], "Zr75": [8.81, 6.31, 2.68], "Zr76": [0.59, 2.77, 3.28], "Zr77": [10.78, 2.15, 0.3], "Zr78": [8.27, 11.0, 10.63], "Zr79": [2.06, 10.68, 1.35], "Zr80": [4.85, 0.69, 11.36], "Zr81": [5.99, 8.37, 9.26], "Zr82": [1.09, 4.3, 6.12], "Zr83": [8.92, 3.3, 9.26], "Zr84": [1.01, 6.73, 1.73], "Zr85": [5.31, 10.55, 5.5], "Zr86": [2.97, 1.64, 6.38], "Zr87": [1.74, 10.13, 4.79], "Zr88": [10.83, 6.56, 8.28], "Zr89": [9.38, 0.24, 4.6], "Zr90": [4.16, 8.17, 3.35], "Zr91": [8.58, 4.17, 5.24], "Zr92": [4.9, 2.08, 3.3], "Zr93": [6.91, 7.29, 5.61], "Zr94": [7.09, 1.93, 6.89], "Zr95": [8.93, 6.11, 10.81], "Zr96": [6.99, 9.75, 2.47], "Zr97": [0.28, 0.51, 7.99], "Zr98": [10.95, 9.33, 10.79], "Zr99": [10.35, 7.87, 5.25], "Zr100": [8.01, 3.36, 1.32], "Zr101": [3.33, 10.3, 8.94], "Zr102": [2.94, 4.11, 0.49], "Zr103": [3.01, 7.53, 6.56], "Zr104": [3.26, 4.99, 3.58], "Zr105": [5.44, 4.09, 9.67], "Zr106": [3.37, 6.56, 9.74], "Zr107": [5.81, 6.78, 0.9], "Sb108": [8.59, 9.63, 7.56]}}, "gap_in_hse06_ev": 5.24, "gap_in_r2scan_ev": 4.07, "levels": [{"charges": "+1/0", "above_valence_edge_in_hse06_ev": 3.94, "below_conduction_edge_in_hse06_ev": 1.3, "above_valence_edge_in_r2scan_ev": 3.14}, {"charges": "0/−1", "above_valence_edge_in_hse06_ev": 3.03, "below_conduction_edge_in_hse06_ev": 2.21, "above_valence_edge_in_r2scan_ev": 2.34}, {"charges": "+1/−1", "above_valence_edge_in_hse06_ev": 3.49, "below_conduction_edge_in_hse06_ev": 1.75, "above_valence_edge_in_r2scan_ev": 2.74}], "vertical_levels": [{"from_charge": "0", "to_charge": "+1", "above_valence_edge_in_hse06_ev": 2.43, "below_conduction_edge_in_hse06_ev": 2.81}, {"from_charge": "0", "to_charge": "−1", "above_valence_edge_in_hse06_ev": 4.32, "below_conduction_edge_in_hse06_ev": 0.92}, {"from_charge": "−1", "to_charge": "0", "above_valence_edge_in_hse06_ev": 1.73, "below_conduction_edge_in_hse06_ev": 3.51}], "u_by_charge_in_hse06_ev": {"0": -0.91}, "states_in_hse06": [{"charge": "+1", "unpaired_electrons": 0, "lowest_of_the_charges_tried_at_fermi_levels": "below 3.49 eV", "formation_energy_in_r2scan_ev": 5.05, "correction_included_in_hse06_ev": 0.07, "bonds_of_the_added_Sb": "O at 1.92, O at 1.95, O at 1.97, O at 1.99, O at 2.00, O at 2.07 Å", "unpaired_electrons_tried_in_either_method": [0], "starts": {"HSE06": 1, "r²SCAN": 8}, "largest_force_ev_per_angstrom": 0.027, "relaxed_positions_of_atoms_that_moved_over_0.15_angstrom": {"O4": [8.53, 8.97, 5.41], "O19": [7.74, 9.58, 9.09], "O31": [9.99, 10.68, 9.47], "O51": [9.59, 0.08, 6.76], "Sb108": [8.42, 9.49, 7.3]}}, {"charge": "0", "unpaired_electrons": 1, "carriers": "on or beside the defect", "formation_energy_in_r2scan_ev": 8.19, "bonds_of_the_added_Sb": "O at 2.03, O at 2.05, O at 2.10, O at 2.10, O at 2.13, O at 2.19 Å", "atoms_with_most_spin": [{"atom": "Sb108", "spin": 0.31}, {"atom": "O19", "spin": 0.15, "from_the_added_atom_angstrom": 2.1, "bonds": "Zr at 1.99, Zr at 2.05, Sb at 2.10 Å"}, {"atom": "O60", "spin": 0.11, "from_the_added_atom_angstrom": 2.1, "bonds": "Zr at 2.03, Sb at 2.05, Zr at 2.18 Å"}, {"atom": "O51", "spin": 0.1, "from_the_added_atom_angstrom": 2.1, "bonds": "Zr at 2.11, Zr at 2.12, Sb at 2.13 Å"}], "unpaired_electrons_tried_in_either_method": [1], "starts": {"HSE06": 2, "r²SCAN": 13}, "largest_force_ev_per_angstrom": 0.038, "relaxed_positions_of_atoms_that_moved_over_0.15_angstrom": {"O4": [8.52, 8.9, 5.48], "O31": [9.94, 10.63, 9.42], "O64": [10.81, 9.66, 4.45], "Zr89": [9.45, 0.38, 4.6], "Sb108": [8.49, 9.53, 7.41]}}, {"charge": "−1", "unpaired_electrons": 0, "carriers": "on or beside the defect", "lowest_of_the_charges_tried_at_fermi_levels": "above 3.49 eV", "formation_energy_in_r2scan_ev": 10.52, "correction_included_in_hse06_ev": 0.07, "bonds_of_the_added_Sb": "O at 2.06, O at 2.14, O at 2.17, O at 2.24, O at 2.40, O at 2.42 Å", "unpaired_electrons_tried_in_either_method": [0, 2], "starts": {"HSE06": 2, "r²SCAN": 19}, "largest_force_ev_per_angstrom": 0.011, "relaxed_positions_of_atoms_that_moved_over_0.15_angstrom": {"O4": [8.52, 8.8, 5.55], "O13": [1.44, 8.14, 5.62], "O19": [7.45, 9.58, 9.6], "O25": [8.52, 10.69, 3.23], "O31": [9.94, 10.64, 9.45], "O60": [10.27, 8.22, 7.34], "O64": [10.8, 9.67, 4.52], "O72": [6.79, 7.96, 7.46], "Zr89": [9.48, 0.45, 4.61]}}]}